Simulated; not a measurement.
{"formula": "MgPtAsO6", "space_group": "P-31c", "property": "magnetocrystalline anisotropy and orbital moments", "method": {"name": "r²SCAN with spin–orbit coupling, by second variation with a local stand-in for r²SCAN's exchange–correlation kernel in the spins' response", "program": "dft", "known_error": "On 20 ferromagnetic metals in our tests, given their measured structures and orders, it had the measured easy direction for 15 and the anisotropy constant within a factor of two for 10, but another order can reverse its sign."}, "notes": ["These values belong to the calculated collinear order, which may well not be the real one, and another order would have others.", "The finest k-mesh has 2,560 points, with 110 empty bands and a smearing of 0.1 eV.", "The remaining notes are on the crystal's structure and ground state.", "Without a U, r²SCAN can turn an insulating oxide or halide with moments into a metal.", "r²SCAN can give a metal moments that are too large, or that the real one lacks, and can choose the wrong order."], "caution": "The crystal's structure or ground state is in some doubt; see the notes after the results.", "values": {"anisotropy_constant_MJ_per_m3": null}, "structure": {"cell": {"a": 4.978, "c": 8.8}, "sites": [["Mg", "2b", 0, 0, 0], ["Pt", "2c", "1/3", "2/3", 0.25], ["As", "2d", "2/3", "1/3", 0.25], ["O", "12i", 0.0207, 0.3625, 0.635]], "relaxed_in": "r²SCAN", "starting_structure": "a calculated one from the Alexandria database"}, "ground_state": {"method": "r²SCAN", "program": "dft", "energy_above_hull_meV_per_atom": 63, "magnetic_order": "ferromagnetic"}, "notes_on_the_results": {"notes": ["None of the figures below is given as a value, since it is an oxide or a halide that comes out as a metal, which is often false and then spoils the anisotropy.", "Spin–orbit coupling is added to the collinear state by second variation. In r²SCAN the spin moments within atomic spheres are Pt 0.22, O 0.11 μB. The net spin moment gives μ₀M = 0.12 T.", "The spins come out lying in the plane at right angles to c. Along c they cost 4.44 meV per magnetic atom more, so K = −7.53 MJ/m³, to within about 0.73 from the k-points and their smearing.", "Orbital moments within atomic spheres, in second variation, with the spins along c and then along [1 −1 0], and positive where parallel to the atom's spin: Pt 0.024 and 0.114; O 0.002 and 0.006 μB.", "The remaining notes are on the crystal's structure and ground state.", "The Pt ions lie on a symmetry axis and, by a rough count from the net moment, may have their d level partly filled. Uniform strains that split it led to no clearly lower state, but no run started from a Jahn–Teller distortion that alternates from ion to ion. So r²SCAN could have missed a gap that needs such a distortion, or an order of the orbitals or charges.", "Spin–orbit coupling takes the ground state's density of states at the Fermi level from 0.36 to 0.48 per eV per atom."]}, "run_times": {"this_property": ["r²SCAN single point with force-theorem magnetic anisotropy, 2 runs (18 atoms, 320 k-points, spin-polarised): 38 s and 1.9 min (2,560-point k-mesh for the non-self-consistent bands) on 16 vCPUs (AMD EPYC).", "pymatgen, Ewald sums of magnetic dipoles: 1 s on 4 vCPUs (AMD EPYC).", "Together these used 41 vCPU-minutes."]}}